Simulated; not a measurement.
{"formula": "C10H10Br4I2N2O2U", "space_group": "P-1", "property": "refractive index and optical absorption", "method": {"name": "r²SCAN with spin–orbit coupling, by independent particles, with the shift that would give HSE06's gap without the coupling, and without excitons, local fields or phonons", "program": "dft", "known_error": "In our tests it missed 15 measured gaps of compounds of Tl, Pb or Bi by 0.4 eV on average, mostly too low, and eight refractive indices were 4% too high."}, "notes": ["Each transition is smeared by 0.1 eV, which limits how well an onset is placed.", "The onsets rest on HSE06's gap, which is too narrow in such crystals, and leave out excitons, which lower a real edge and so take back much of that error, or reverse it. In our two tests, that gap lay 0.3 and 0.4 eV above the measured edge of absorption.", "The remaining notes are on the crystal's structure and ground state.", "In a crystal of molecules, the gap in r²SCAN+rVV10 was typically 35 to 45% narrower than by G₀W₀ in our tests.", "With spin–orbit coupling a gap in r²SCAN+rVV10 is usually too narrow, so it needn't be nearer the real one than the gap without."], "values": {"refractive_index_at_long_wavelengths": 1.85, "electronic_permittivity": 3.44, "refractive_index_at_589_nm": 1.91, "refractive_index_at_589_nm_by_polarisation": {"at 39° from c": 1.71, "at 49° from b": 1.9, "at 37° from a": 2.11}, "birefringence_at_long_wavelengths": 0.355, "birefringence_at_589_nm": 0.408, "abbe_number": 18, "onset_of_direct_absorption_at_1_per_μm_eV": 3.27, "onset_above_band_gap_eV": 0.08, "onset_of_direct_absorption_at_10_per_μm_eV": 4.31, "direct_absorption_at_589_nm_per_μm": 0, "efficiency_of_an_ideal_solar_cell_0.5_μm_thick_by_direct_absorption_percent": 2.4}, "structure": {"cell": {"a": 7.645, "b": 8.284, "c": 8.592, "alpha": 88.56, "beta": 72.62, "gamma": 72.34}, "sites": [["N", "2i", 0.2496, 0.3244, 0.2545], ["H", "2i", 0.0948, 0.5107, 0.1394], ["H", "2i", 0.0941, 0.1137, 0.5749], ["H", "2i", 0.2221, 0.5004, 0.6738], ["H", "2i", 0.3784, 0.3291, 0.1745], ["H", "2i", 0.3993, 0.1397, 0.3735], ["U", "1a", 0, 0, 0], ["C", "2i", 0.0863, 0.6969, 0.5374], ["C", "2i", 0.0892, 0.5813, 0.6577], ["C", "2i", 0.0835, 0.4261, 0.2375], ["C", "2i", 0.0884, 0.2022, 0.4803], ["C", "2i", 0.2568, 0.2151, 0.3722], ["O", "2i", 0.0335, 0.0256, 0.1921], ["I", "2i", 0.3436, 0.7257, 0.3879], ["Br", "2i", 0.2648, 0.1768, 0.8521], ["Br", "2i", 0.302, 0.6856, 0.9301]], "relaxed_in": "r²SCAN+rVV10", "starting_structure": "a measured one from the Crystallography Open Database"}, "ground_state": {"method": "r²SCAN+rVV10", "program": "dft", "energy_above_hull_meV_per_atom": 202, "magnetic_order": "none"}, "notes_on_the_results": {"notes": ["Every transition is moved up by 1.31 eV, which without the coupling would make the least direct gap 3.52 eV, as in HSE06. The coupling narrows r²SCAN's least direct gap by 0.32 eV, to 1.89 eV, which the shift makes 3.20 eV. It narrows r²SCAN's band gap by 0.32 eV, and the same change turns the 3.51 eV in HSE06 into 3.19 eV.", "Some polarisation reaches 1 per μm at 3.24 eV, and at 4.24 eV all of them do, a spread of 1.00 eV. The first polarisation lies nearly perpendicular to the ac plane and the last at 16° from c, 89° apart.", "Up to 10 eV, the mean ε₂, smoothed by 0.1 eV, has peaks of 0.73 at 3.8 eV, 2.5 at 4.6 eV, 2.9 at 7.1 eV and 4.2 at 9.4 eV.", "Sunlight (AM1.5G) offers 1.1 mA/cm² above the band gap of 3.19 eV, of which a film 500 nm thick on a mirror, with no reflection at its front, absorbs 0.9. With only the radiative loss of a perfect absorber with that gap, a film's efficiency would be 2.4%.", "Without the coupling, by the same functional and shift, absorption would reach 1 per μm at 3.58 eV, which is 0.07 eV above its band gap of 3.51 eV; the spread between polarisations would be 0.79 eV; the index at 589 nm would be 1.91; the Abbe number would be 19.0; a film's efficiency would be 1.0%.", "Local fields, which are strong in a molecule or a molecular ion, would lower the index most along its bonds, and can halve the birefringence, though they hardly changed a carbonate's. With an empty 5f shell, the real absorption can begin far under HSE06's gap. UO₃'s begins about 1 eV under it (Wei et al., Chem. Sci. 16, 6744, 2025), and uranyl salts absorb from 2.5 eV (Skrodzki et al., Sci. Rep. 8, 11629, 2018), though our HSE06 gives UO₂F₂ a gap of 5.0 eV. r²SCAN misplaces the f levels of uranium, so the transitions from or to them are unreliable.", "A uranyl group also absorbs light from about 2.5 eV (Skrodzki et al., 2018, Sci. Rep. 8, 11629), by an excitation within the group, which a band gap leaves out.", "HSE06's own gap with the coupling is 3.06 eV, where this spectrum takes 3.19.", "The remaining notes are on the crystal's structure and ground state.", "Its volume ends 5% smaller than in the measured structure from which it began. The calculation leaves out thermal and zero-point expansion."]}, "run_times": {"this_property": ["r²SCAN single point (31 atoms, 18 k-points): 23 s on 4 vCPUs (Intel Xeon).", "r²SCAN single point (31 atoms, 80 k-points): 18 s on 16 vCPUs (Intel Xeon).", "r²SCAN single point with band energies, 3 runs (31 atoms, 18 k-points): from 14 s (bands at 40 k-points) to 22 s (bands at 107 k-points) on 16 vCPUs (Intel Xeon), summing to 56 s.", "HSE06 single point with band energies (31 atoms, 18 k-points, bands at 7 k-points): 7.3 min on 16 vCPUs (Intel Xeon).", "r²SCAN+SOC single point with band energies (31 atoms, 18 k-points, with a search for the band edges over many further k-points): 43 s on 16 vCPUs (Intel Xeon).", "r²SCAN+SOC single point with independent-particle optics (31 atoms, 36 k-points, 288-point k-mesh for the optics, 226 empty bands): 44 min on 32 vCPUs (Intel Xeon).", "r²SCAN single point with independent-particle optics, 2 runs (31 atoms, 36 k-points, 187 bands): 31 s (k·p interpolation between the k-points) and 92 s (288-point k-mesh for the optics) on 16 vCPUs (Intel Xeon).", "Together these used 26 vCPU-hours."]}}